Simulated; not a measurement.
{"formula": "Sb2S3", "space_group": "Pnma", "property": "point defect", "of": {"defect": "Cl on S's site", "site": ["S", "4c", 0.376, 0.25, 0.5607]}, "method": {"name": "r²SCAN+rVV10 supercell at one k-point, searched from several starting structures in PBEsol, corrected for its size, and set against HSE06's band edges, with the energies of the states that are stable or nearly so from a larger supercell of 120 atoms", "program": "VASP 6.6.1, with our DFT code for the band edges and the permittivity, and pydefect 0.10.1 for the correction", "known_error": "Twenty donors' levels were 0.15 eV from measured ones on average, but the seven deeper than 0.1 eV were 0.4 off and the worst 1.4; formation energies were 0.5 eV off for Schottky and Frenkel pairs, nearly all in halides, and a like calculation of neutral oxygen vacancies was 0.8 eV off; those tests had no larger supercell."}, "notes": ["Charges from +1 to −1 were calculated, in a supercell of 60 atoms whose images lie 11.2 Å apart. There, at one mean-value k-point, away from Γ, VASP relaxed 36 defect structures with PBEsol, and then, with r²SCAN+rVV10, the best at each charge that the defect held. A relaxation stops, often at its first step in the second functional, once it is predicted to gain under 4 meV more in the first or 8 meV in the second, and that gain is counted. One that runs out of steps may have up to 50 meV left. The size correction (after Kumagai and Oba) uses a static permittivity of 11 to 124 by axis. Each of three sites of S had its own search through the charges. The numbers here are for the site S3, on which the defect costs least in r²SCAN+rVV10, to within 0.05 eV, at a charge of −1.", "Only the nearest neighbours are listed, so longer bonds may be left out. An element's sites are numbered in the order in which the structure lists them.", "The remaining notes are on the crystal's structure and ground state.", "The gap in r²SCAN+rVV10 is typically 20 to 30% too narrow, by our tests."], "caution": "The crystal's structure or ground state is in some doubt; see the notes after the results.", "structure": {"cell": {"a": 11.472, "b": 3.841, "c": 11.215}, "sites": [["Sb", "4c", 0.029, 0.25, 0.1734], ["Sb", "4c", 0.3525, 0.25, 0.9652], ["S", "4c", 0.0496, 0.25, 0.6224], ["S", "4c", 0.2048, 0.25, 0.3092], ["S", "4c", 0.376, 0.25, 0.5607]], "relaxed_in": "r²SCAN+rVV10", "starting_structure": "a measured one from the Crystallography Open Database"}, "values": {"host_band_gap_eV": 1.82, "stable_charges": [1, -1], "transition_levels": [{"charges": "+1/-1", "above_valence_band_eV": 1.41, "below_conduction_band_eV": 0.41}], "formation_energy_with_fermi_level_at_valence_band_top_eV": {"+1": -0.82, "0": 0.91, "-1": 2.0}, "formation_energy_with_fermi_level_in_mid_gap_eV": 0.09, "growth_for_these_energies": {"favours_the_defect": "most", "chemical_potentials_from_elements_at_0_K_eV": {"Cl": -1.52, "S": -0.53}, "in_equilibrium_with": ["elemental Sb", "solid SbSCl (structure by analogy)"]}, "capture_of_a_carrier": {"charge_before": -1, "captures": "hole", "zero_phonon_line_eV": 1.09, "relaxation_energy_eV": 0.71, "mean_phonon_energy_meV": 11, "huang_rhys_factor": 62.6, "classical_barrier_to_nonradiative_capture_eV": 0.05, "emission_peak_if_radiative_eV": null, "emission_width_at_300_K_eV": null}}, "ground_state": {"method": "r²SCAN+rVV10", "program": "our DFT code", "energy_above_hull_meV_per_atom": 0, "magnetic_order": "none"}, "notes_on_the_results": {"notes": ["Aligned by the mean electrostatic potential, HSE06's valence-band top lies 0.21 eV below r²SCAN+rVV10's, and its conduction-band bottom 0.17 eV above r²SCAN+rVV10's, whose gap is 1.45 eV with the supercell's settings. These values leave out spin–orbit coupling, which narrows the ground state's gap by 0.05 eV. Unless it is said below, a deep level stays put while those edges move, so its depth changes by that edge's shift.", "With r²SCAN+rVV10, VASP also relaxed the states that are stable or nearly so in a larger supercell, of 120 atoms whose images lie 16.0 Å apart, and corrected them likewise. That changed their energies by −0.04 eV at +1, −0.05 eV at 0 and −0.07 eV at −1. The results include those changes, while the structures, the relaxation that follows a capture and any other state's energy are the first cell's. Counting from the valence-band top, the first cell alone gave (+1/−1) at 1.43 eV.", "The level (+1/−1) takes more than one electron at once (negative U), and there the charge 0 lies 0.32 eV higher.", "At a charge of +1, it has 3 Sb at 2.78 to 3.27 Å, where S had 3 Sb at 2.54 to 3.16 Å. At a charge of −1, it has 1 Sb at 2.52 Å, where S had 2 Sb at 2.54 Å (of which 1 Sb is now 3.37 Å away), and 2 Sb atoms have moved 0.8 to 1.0 Å off their sites.", "At a charge of −1 the defect can capture a hole from the valence-band top, which frees 1.09 eV. The atoms then move, by 14.3 amu^½ Å in mass-weighted distance, and give 0.71 eV to phonons, so the emission peaks at 0.37 eV. Of that relaxation, 0.10 eV is the correction for the cell's size, mostly for the ions' polarisation beyond it. The motion and its forces are only those within the cell. By the forces that set off that motion, the phonons' mean energy is 11 meV, and so the Huang–Rhys factor is 63. That makes the band 0.21 eV wide at half its height in the cold, and 0.46 eV at 300 K. The two states' parabolas cross 0.05 eV up, which is the classical barrier to capture without light. Any error in HSE06's gap passes into these energies. This capture is at the level (0/−1), 1.09 eV above the valence-band top and 0.74 eV below the conduction-band bottom. That isn't among the levels above, since the state at a charge of 0 misses being stable by 0.32 eV where it comes nearest. In that state, with one unpaired electron and 54% of the atoms' spin on one Sb, it has 3 Sb at 2.62 to 3.15 Å, where S had 2 Sb at 2.54 Å, and lies 0.4 Å off the site. Stiff modes rule the phonons' mean energy, so the Huang–Rhys factor is a lower bound. By these energies so much of what the capture frees goes to phonons that it would hardly give light, so its peak and width are only for information. In our tests in GaN, this method's emission peaks were 0.15 to 0.9 eV too low.", "The levels on the other sites are only for information, and are from r²SCAN+rVV10's energies in the first supercell, counted from HSE06's valence-band top. On S2 it costs 0.04 eV more in mid-gap, and has (+1/−1) at 1.43 eV. On S1 it costs 0.26 eV more in mid-gap, and has (+1/−1) at 1.28 eV.", "Cl₂ is taken as no richer than at 1000 K and 1 bar, and all else is at 0 K. With the Fermi level less than 0.82 eV above the valence-band top its energy is below zero, so it would form until it had pushed the Fermi level back.", "The remaining notes are on the crystal's structure and ground state.", "Only estimates put some other structures of this formula higher, so one may still be lower. They rest partly on a stored DFT result in ABINIT's r²SCAN, shifted by a fit to the scale of our DFT code's r²SCAN+rVV10, and partly on a structure that a learned potential relaxed, and DFT didn't."]}, "run_times": {"this_property": ["Our DFT code, r²SCAN single point, 2 runs (20 atoms): 10 s (20 k-points) and 14 s (90 k-points) on 4 vCPUs.", "Our DFT code, r²SCAN single point with band energies, 6 runs (20 atoms): from 13 s (48 k-points, bands at 4 k-points) to 35 s (20 k-points, bands at 16 k-points) on 4 vCPUs, summing to 2.1 min.", "Our DFT code, HSE06 single point with band energies (20 atoms, 32 k-points, bands at 2 k-points): 1.9 min on 32 vCPUs (AMD EPYC).", "Our DFT code, r²SCAN DFPT Γ-point phonons, permittivity and Born charges with their ground state (20 atoms, 32 k-points, further k-points of its own for the field's response): 2.3 min on 16 vCPUs (AMD EPYC).", "Our DFT code, r²SCAN DFPT Γ-point phonons with their ground state (20 atoms, 126 k-points): 2.0 min on 16 vCPUs (AMD EPYC).", "pydefect, finite-size charge corrections, 39 runs: 2 to 4 s each on 4 vCPUs, summing to 1.9 min.", "Its runs, timed or not, include those on the perfect crystal, and any on an element, but not those behind its hull of competing phases."]}}